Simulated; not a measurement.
{"formula": "Cu2F5", "space_group": "P-1", "property": "electric field gradients and quadrupole couplings", "method": {"name": "r²SCAN", "program": "dft", "known_error": "In our tests on 74 crystals, none a known magnet or with a U, 83 quadrupole couplings lay typically 10% from the measured ones, but small ones can be far off, and in four salts with nearly degenerate d orbitals Fe's Mössbauer splittings were mostly 1.6 to 3 times too large."}, "notes": ["The gradients are for atoms at rest. Vzz is the tensor's principal value of largest size. A coupling is the size of eQVzz/h, for the isotope's tabulated quadrupole moment Q (Stone, IAEA, INDC(NDS)-0833, 2021). A site's number counts its element's sites in the structure's order.", "The gradients are those of the magnetic state, whose order, uneven filling of the orbitals or slight distortion can give a site a gradient or an asymmetry that the structure's symmetry forbids. Where it makes a site's atoms differ, the largest is given. An NQR line leaves out the hyperfine field of that order, which would split it.", "The remaining notes are on the crystal's structure and ground state.", "r²SCAN can choose the wrong magnetic order, or give one to a crystal that really has none."], "caution": "Some of these results are doubtful; see the notes after them.", "values": {"sites": {"Cu1": {"Vzz_1e21_V_per_m2": 1.49, "asymmetry": 0.71, "Vzz_axis": "towards a neighbouring F", "isotope": "63Cu", "quadrupole_coupling_size_MHz": 7.92, "highest_NQR_line_MHz": 4.28}, "Cu2": {"Vzz_1e21_V_per_m2": -15.9, "asymmetry": 0.08, "Vzz_axis": "at 89° to its shortest bond (to F)", "isotope": "63Cu", "quadrupole_coupling_size_MHz": 84.4, "highest_NQR_line_MHz": 42.2}, "Cu3": {"Vzz_1e21_V_per_m2": -17.2, "asymmetry": 0.04, "Vzz_axis": "at 89° to its shortest bond (to F)", "isotope": "63Cu", "quadrupole_coupling_size_MHz": 91.6, "highest_NQR_line_MHz": 45.8}, "Cu4": {"Vzz_1e21_V_per_m2": -14.9, "asymmetry": 0.07, "Vzz_axis": "at 88° to its shortest bond (to F)", "isotope": "63Cu", "quadrupole_coupling_size_MHz": 79.5, "highest_NQR_line_MHz": 39.8}, "Cu5": {"Vzz_1e21_V_per_m2": 0.49, "asymmetry": 0.55, "Vzz_axis": "at 15° to its shortest bond (to F)", "isotope": "63Cu", "quadrupole_coupling_size_MHz": 2.6, "highest_NQR_line_MHz": 1.36}, "Cu6": {"Vzz_1e21_V_per_m2": -11.1, "asymmetry": 0.11, "Vzz_axis": "towards a neighbouring F", "isotope": "63Cu", "quadrupole_coupling_size_MHz": 59.2, "highest_NQR_line_MHz": 29.7}, "F1": {"Vzz_1e21_V_per_m2": 20.0, "asymmetry": 0.29}, "F2": {"Vzz_1e21_V_per_m2": 20.2, "asymmetry": 0.14}, "F3": {"Vzz_1e21_V_per_m2": -13.9, "asymmetry": 0.9}, "F4": {"Vzz_1e21_V_per_m2": 14.8, "asymmetry": 0.6}, "F5": {"Vzz_1e21_V_per_m2": 19.3, "asymmetry": 0.27}, "F6": {"Vzz_1e21_V_per_m2": 20.3, "asymmetry": 0.1}, "F7": {"Vzz_1e21_V_per_m2": 14.7, "asymmetry": 0.79}, "F8": {"Vzz_1e21_V_per_m2": 21.7, "asymmetry": 0.05}, "F9": {"Vzz_1e21_V_per_m2": 15.6, "asymmetry": 0.42}, "F10": {"Vzz_1e21_V_per_m2": 18.5, "asymmetry": 0.24}}}, "structure": {"cell": {"a": 5.121, "b": 6.969, "c": 9.846, "alpha": 88.65, "beta": 89.16, "gamma": 69.22}, "sites": [["Cu", "1a", 0, 0, 0], ["Cu", "1b", 0, 0, 0.5], ["Cu", "1e", 0.5, 0.5, 0], ["Cu", "1h", 0.5, 0.5, 0.5], ["Cu", "2i", 0.1146, 0.3217, 0.2578], ["Cu", "2i", 0.3682, 0.1756, 0.7482], ["F", "2i", 0.0659, 0.1184, 0.6487], ["F", "2i", -0.0254, 0.1643, 0.1487], ["F", "2i", 0.0976, 0.743, 0.5927], ["F", "2i", 0.2041, 0.4521, 0.7965], ["F", "2i", 0.2669, 0.0904, 0.9149], ["F", "2i", 0.2505, 0.477, 0.3697], ["F", "2i", 0.2994, 0.7621, 0.0795], ["F", "2i", 0.3138, 0.3759, 0.1088], ["F", "2i", 0.4962, 0.2596, 0.5857], ["F", "2i", 0.4137, 0.0886, 0.3058]], "relaxed_in": "r²SCAN", "starting_structure": "a guess, made by putting other elements into another crystal's structure, and relaxing or resizing it with learned potentials"}, "ground_state": {"method": "r²SCAN", "program": "dft", "energy_above_hull_meV_per_atom": 17, "magnetic_order": "antiferromagnetic"}, "notes_on_the_results": {"notes": ["By Löwdin's projections, Cu2's d orbitals hold 9.09 electrons, and dxy + dx²−y² − (dxz + dyz)/2 − dz² is −0.73, with z along the axis of Vzz; Cu3's d orbitals hold 9.12 electrons, and dxy + dx²−y² − (dxz + dyz)/2 − dz² is −0.73, with z along the axis of Vzz; Cu4's d orbitals hold 9.08 electrons, and dxy + dx²−y² − (dxz + dyz)/2 − dz² is −0.63, with z along the axis of Vzz. These counts move charge from anions to cations, so they compare only between sites with like neighbours, and to about 0.03 electron. A positive imbalance makes Vzz more positive, but uneven p orbitals, which aren't counted, often outweigh it.", "Where the asymmetry is near 1, Vzz's sign and axis say little.", "The remaining notes are on the crystal's structure and ground state.", "The crystal's relaxation moved far from the starting structure.", "Started from a learned potential's guess instead, DFT relaxes the crystal into another form, with space group P-1 and 12.11 Å³ per atom, which is 14 meV per atom lower, and which the energy above the hull doesn't count.", "Without a U, the gap in r²SCAN of a compound with moments on an open d shell can be several times too narrow."]}, "run_times": {"this_property": ["r²SCAN single point with electric field gradients (56 atoms, 60 k-points, spin-polarised): 4.2 min on 16 vCPUs (AMD EPYC).", "r²SCAN single point (56 atoms, 60 k-points, spin-polarised): 5.5 min on 16 vCPUs (AMD EPYC).", "Together these used 2.6 vCPU-hours."]}}